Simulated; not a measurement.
{"formula": "Sr2Pt(OH)8", "space_group": "P2_1/c", "property": "point defect", "of": {"defect": "Cl on O's site", "site_is_one_of": [["O", "4e", 0.0173, 0.1691, 0.8747], ["O", "4e", 0.118, 0.5616, 0.2478], ["O", "4e", 0.3471, 0.0263, 0.2354], ["O", "4e", 0.4423, 0.7298, 0.4725]]}, "method": {"name": "r²SCAN supercell at one k-point, searched from several starting structures in PBEsol, corrected for its size, and set against HSE06's band edges", "program": "VASP 6.6.1, with our DFT code for the band edges and the permittivity, and pydefect 0.10.1 for the correction"}, "notes": ["The band edges are HSE06's, by our DFT code, 4.6 eV apart. Aligned by the mean electrostatic potential, HSE06's valence-band top lies 1.00 eV below r²SCAN's, and its conduction-band bottom 0.54 eV above r²SCAN's, whose gap is 3.03 eV with the supercell's settings. These values leave out spin–orbit coupling, which narrows the ground state's gap by 0.02 eV. Unless it is said below, a deep level stays put while those edges move, so its depth changes by that edge's shift.", "Only the nearest neighbours are listed, so longer bonds may be left out.", "The remaining notes are on the crystal's structure and ground state.", "In our tests on compounds of Rh, Ir, Pd, Pt or Au with oxygen or a halogen, the gap in r²SCAN was typically 30 to 50% narrower than HSE06's, which may itself be too wide."], "caution": "Some of these results are doubtful; see the notes after them.", "structure": {"cell": {"a": 5.973, "b": 11.013, "c": 5.987, "beta": 113.07}, "sites": [["Sr", "4e", 0.2726, 0.1277, 0.6049], ["Pt", "2a", 0, 0, 0], ["O", "4e", 0.0173, 0.1691, 0.8747], ["O", "4e", 0.118, 0.5616, 0.2478], ["O", "4e", 0.3471, 0.0263, 0.2354], ["O", "4e", 0.4423, 0.7298, 0.4725], ["H", "4e", 0.1471, 0.6924, 0.734], ["H", "4e", 0.2398, 0.6253, 0.3354], ["H", "4e", 0.3643, 0.7396, 0.0751], ["H", "4e", 0.4106, 0.0872, 0.1586]], "relaxed_in": "r²SCAN", "starting_structure": "a calculated one from the Materials Project"}, "values": {"stable_charges": null, "transition_levels": null, "formation_energy_with_fermi_level_at_valence_band_top_eV": null, "formation_energy_with_fermi_level_in_mid_gap_eV": null}, "ground_state": {"method": "r²SCAN", "program": "our DFT code", "energy_above_hull_meV_per_atom": 0, "magnetic_order": "none"}, "notes_on_the_results": {"notes": ["Charges from +1 to −1 were calculated, in a supercell of 114 atoms whose images lie 10.0 Å apart. There, at one mean-value k-point, away from Γ, VASP relaxed twelve defect structures with PBEsol, and then, with r²SCAN, the best at each charge that the defect held. A relaxation stops, often at its first step in the second functional, once it is predicted to gain under 4 meV more in the first or 8 meV in the second, and that gain is counted. One that runs out of steps may have up to 50 meV left. The size correction (after Kumagai and Oba) uses a static permittivity of 6.8 to 9.0 by axis. Of the four sites that O has, only three were calculated.", "The defect's levels aren't settled, since at a charge of 0 and −1 a run didn't finish or didn't settle.", "The study goes on without counting those runs of the defect, so none of the numbers below is settled. As the Fermi level rises through the gap, the defect's charge goes from +1 to 0, then −1. (+1/0) lies 2.97 eV above the valence-band top and 1.61 eV below the conduction-band bottom. (0/−1) lies 3.15 eV above the valence-band top and 1.42 eV below the conduction-band bottom. A missing state could only deepen the donor level.", "At a charge of +1, it has 2 H at 1.96 to 2.30 Å and 1 Pt at 2.29 Å, where O had 1 H at 0.98 Å and 1 Pt at 2.03 Å, and one H atom has moved 1.2 Å away from the defect's site. At a charge of 0, with one unpaired electron and 65% of the atoms' spin on one Pt, it has 3 H at 1.90 to 2.27 Å and 1 Pt at 2.53 Å, where O had 1 H at 0.98 Å and 1 Pt at 2.03 Å, and lies 0.4 Å off the site, and one H atom has moved 1.2 Å away from the defect's site. At a charge of −1, it has 3 H at 1.89 to 2.21 Å and 1 Pt at 2.72 Å, where O had 1 H at 0.98 Å and 1 Pt at 2.03 Å, and lies 0.6 Å off the site, and one H atom has moved 1.3 Å away from the defect's site.", "Formation energy, not settled: 1.64 eV with the Fermi level in mid-gap (−0.65 eV at the valence-band top and 0.90 eV at the conduction-band bottom), under the conditions of growth that favour the defect most, with chemical potentials, counted from the elements at 0 K, of −1.45 eV for Cl and −1.14 eV for O, in equilibrium with elemental Pt and solid SrCl₂·2H₂O from the Materials Project. Where the energy is below zero, the defect would form until it had moved the Fermi level.", "At a charge of 0 the defect can capture a hole from the valence-band top, which frees 2.97 eV. Its luminescence isn't settled, since its levels aren't, so these numbers are only for information. The atoms then move, by 2.9 amu^½ Å in mass-weighted distance, and give 1.44 eV to phonons, so the emission peaks at 1.52 eV. Of that relaxation, 0.33 eV is the correction for the cell's size, mostly for the ions' polarisation beyond it. The motion and its forces are only those within the cell. By the forces that set off that motion, the phonons' mean energy is 66 meV, and so the Huang–Rhys factor is 22. That makes the band 0.73 eV wide at half its height in the cold, and 0.79 eV at 300 K. The two states' parabolas cross 0.40 eV up, which is the classical barrier to capture without light. Any error in HSE06's gap passes into these energies.", "At a charge of 0 and −1 at least one starting structure didn't settle, or rearranged the whole cell, and is left out. It didn't settle on every site, so a lower one may have been missed."], "on_the_method": {"known_error": "Twenty donors' levels were 0.15 eV from measured ones on average, but the seven deeper than 0.1 eV were 0.4 off and the worst 1.4; formation energies were 0.5 eV off for Schottky and Frenkel pairs, nearly all in halides, and a like calculation of neutral oxygen vacancies was 0.8 eV off."}}, "run_times": {"this_property": ["Our DFT code, r²SCAN single point (38 atoms, 24 k-points): 15 s on 4 vCPUs (Intel Xeon).", "Our DFT code, HSE06 single point with band energies (38 atoms, 18 k-points, bands at 4 k-points): 2.6 min on 16 vCPUs (Intel Xeon).", "Our DFT code, r²SCAN single point with band energies (38 atoms, 60 k-points, bands at 4 k-points): 21 s on 16 vCPUs (Intel Xeon).", "Our DFT code, r²SCAN DFPT Γ-point phonons, permittivity and Born charges with their ground state (38 atoms, 24 k-points, further k-points of its own for the field's response): 82 s on 16 vCPUs (Intel Xeon).", "pydefect, finite-size charge corrections, 10 runs: 2 to 5 s each on 4 vCPUs, summing to 27 s.", "Its runs, timed or not, include those on the perfect crystal, and any on an element, but not those behind its hull of competing phases."]}}